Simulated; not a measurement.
{"formula": "Zr3As2P", "space_group": "Immm", "property": "Bader charges", "method": {"name": "r²SCAN, with Bader's analysis of the density", "program": "our DFT code", "known_error": "In our tests on over 100 crystals, our DFT code's and VASP's mean charges of an element differed by 0.01 e in the median, and by about 0.3 e at most, in perchlorates, where our DFT code's match a calculation with all the electrons."}, "notes": ["A Bader charge is not an oxidation state: in a salt it's usually smaller, and in an alloy it also counts how the atoms share the space.", "Our own script averages the atoms' charges, and gives any maximum of the density on a bond between two like atoms of a non-metal or metalloid to those atoms.", "Electrons between the atoms, as in an electride, count as an atom's unless the density has a maximum there."], "values": {"mean_charges_e": {"Zr": 1.7, "As": -1.61, "P": -1.88}, "mean_basin_volumes_Å3": {"Zr": 14.2, "As": 26.1, "P": 23.9}}, "structure": {"cell": {"a": 3.813, "b": 5.386, "c": 11.547}, "sites": [["Zr", "2a", 0, 0, 0], ["Zr", "4i", 0, 0, 0.3485], ["As", "4j", 0.5, 0, 0.1712], ["P", "2d", 0.5, 0, 0.5]], "relaxed_in": "r²SCAN", "starting_structure": "a calculated one from the Alexandria database"}, "ground_state": {"method": "r²SCAN", "program": "our DFT code", "energy_above_hull_meV_per_atom": 84, "magnetic_order": "none"}, "run_times": {"this_property": ["Our DFT code, r²SCAN single point with Bader charges (6 atoms, 960 k-points): 24 s on 4 vCPUs (AMD EPYC)."]}}